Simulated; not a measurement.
{"property": "binding energies and charge levels of a defect pair", "host": "β-Si₃N₄", "formula": "Si3N4", "space_group": "P6_3/m", "defect": "C on a site of Si next to Hf on a site of Si", "symbol": "C_Si–Hf_Si", "method": "The defects' values and the gaps are calculated by DFT, and not measured. The main ones are the hybrid HSE06's, with PBE0's and r²SCAN's beside them where those were obtained. The program is the DFT code, a plane-wave PAW code, at 420 eV, with one mean-value k-point in each supercell. In every functional the cell is held at r²SCAN's lattice, and the host's sites and the distances between them are r²SCAN's. At each charge r²SCAN relaxed many starts in the small cell (sites, bonds made or broken, spins and random moves), and the best of those in the main cell. HSE06 then relaxed the best few at the charges that might be stable, with further starts where a carrier might settle on one atom. PBE0, whose gap is wider, relaxed HSE06's lowest states again. Charged cells have Kumagai and Oba's correction (Phys. Rev. B 89, 195205), by our own code, with the static permittivity. Band edges are the perfect crystal's in the same functional, a hybrid's from a coarse mesh plus r²SCAN's change to a fine one, and they aren't shifted to the measured gap. As a check of the size, r²SCAN's lowest structures were relaxed again in the large cell. There is no spin–orbit coupling, dispersion term or vibrational energy. Each run's spin is collinear and fixed. Open shells with no net spin were tried only on dangling bonds in a covalent crystal, or where some moments had turned over by themselves. Holes on separate anions were mostly tried only with parallel spins, so their net spin is undecided.", "known_error": "Against 60 measured levels of pairs, most of them in Si and none a deep one in an oxide, this method's HSE06 missed by 0.09 eV on average and by at most 0.42, so close levels or spins may be in the wrong order, and 14 of the 60 came out metastable or at or beyond a band's edge. Against 18 measured binding energies HSE06 missed by 0.21 eV on average and by at most 0.74, nearly always binding too strongly. Other functionals' values weren't checked against measurements. Levels in wide-gap oxides and nitrides are probably less sure, since they move with the share of exact exchange. The large cell moved about 95% of r²SCAN's levels and bindings by 0.09 eV or less, though it tends to move a layered host's further. Searching 61 defects again, with three times the random moves, found a lower state in HSE06 for 5 of them, by 0.2 to 0.5 eV, and at 7 of 183 stable charges.", "definitions": "The two parts are nearest neighbours of their kinds of site, and an interstitial lies beside its partner or on an atom beside it. A binding energy is the separate parts' energy less the pair's, so it's positive where they attract. At a fixed charge the parts share it in the cheapest way that their counted states allow, which may leave a hole (h⁺) or an electron (e⁻) to the crystal. At a given Fermi level each has its own stable charge, and electrons come and go at that level. A neutral defect is the lowest of its neutral state and its charged ones with their carriers given to the crystal, at the band's edge or self-trapped. Each charge has the lowest sites, shape and spin that were found for it, so a level may join states on unlike sites. Levels are thermodynamic. Stable charges, structures and unlabelled values are HSE06's. A level at or just beyond an edge is of a localised state, and may lie inside the real gap, above all where HSE06's is too narrow. Another functional's values are for the same charges, from its own valence band, and may lie outside its own gap. They're left out where no such state was obtained in it, or its lowest isn't counted. A state isn't counted if a carrier has over 30% of its weight spread on the far half of the atoms, so shallow, hydrogen-like levels are missing, and such a donor or acceptor shows as charged across the gap. Nor is one in which the host breaks down at an extreme charge, by joining its anions with more holes than the parts bring or by further atoms leaving their sites, though most that have a milder charge's shape do count, as do most pairs with v_O at +2. Such states weren't searched in full. A state's energy is its cell's less the perfect cell's, with its electrons exchanged at the valence band's top and no reservoir for its atoms. Its nearest atoms are in Å from its middle. An atom's moment is the spin in its share of the cell, which can be a neighbour's dangling bond's. A small v is a vacancy.", "notes_with_values_in_HSE06_unless_they_name_another_method": ["Some of these results are doubtful; see the notes after them."], "band_gap_eV": {"HSE06": 5.78, "PBE0": 6.54, "r2SCAN": 4.99}, "binding_energies": {"at_fixed_charge": [{"reaction": "C_Si(+1) + Hf_Si(0) → C_Si–Hf_Si(+1)", "binding_eV": {"HSE06": 1.05, "PBE0": 1.05, "r2SCAN": 1.02, "r2SCAN_in_the_large_cell": 1.05}}, {"reaction": "C_Si(0) + Hf_Si(0) → C_Si–Hf_Si(0)", "binding_eV": {"HSE06": 0.78, "PBE0": 0.78, "r2SCAN": 0.81, "r2SCAN_in_the_large_cell": 0.77}}, {"reaction": "C_Si(-1) + Hf_Si(0) → C_Si–Hf_Si(-1)", "binding_eV": {"HSE06": 1.59, "PBE0": 1.59, "r2SCAN": 1.53, "r2SCAN_in_the_large_cell": 1.48}}, {"reaction": "C_Si(-2) + Hf_Si(0) → C_Si–Hf_Si(-2)", "binding_eV": {"HSE06": 1.88, "PBE0": 1.89, "r2SCAN": 1.88, "r2SCAN_in_the_large_cell": 1.86}}, {"reaction": "C_Si(-2) + Hf_Si(-1) → C_Si–Hf_Si(-3)", "binding_eV": {"HSE06": 1.93, "PBE0": 1.94, "r2SCAN": 1.96, "r2SCAN_in_the_large_cell": 1.91}}, {"reaction": "C_Si(-2) + Hf_Si(-2) → C_Si–Hf_Si(-4)", "binding_eV": {"HSE06": 1.61, "PBE0": 1.61, "r2SCAN": 1.6, "r2SCAN_in_the_large_cell": 1.53}}], "by_fermi_level_in_HSE06": [{"fermi_level": "the valence band's top", "reaction": "C_Si(+1) + Hf_Si(0) → C_Si–Hf_Si(+1)", "doubt": "Undecided, since in HSE06 it would move by +0.4 eV with the rearranged states that aren't counted.", "binding_eV": {"HSE06": 1.05}}, {"fermi_level": "mid-gap", "reaction": "C_Si(0) + Hf_Si(0) → C_Si–Hf_Si(0)", "binding_eV": {"HSE06": 0.78}}, {"fermi_level": "the conduction band's bottom", "reaction": "C_Si(-4) + Hf_Si(-2) → C_Si–Hf_Si(-4) + 2 e⁻", "binding_eV": {"HSE06": 0.86}}], "between_neutral_defects_in_HSE06": {"binding_eV": {"HSE06": 0.78}, "with_their_carriers_in_the_crystal": []}, "further_apart_in_r2SCAN": {"charge": 0, "about": "Some pairings beyond nearest neighbours, on the nearest pair's kinds of site, each relaxed once at its spin, with no search. A negative energy means that it's bound more strongly.", "pairings": [{"sites_apart_Å": 3.89, "energy_above_the_nearest_pair_eV": {"r2SCAN": 0.92}}]}}, "stable_charges_in_HSE06": [1, 0, -1, -2, -3, -4], "charge_transition_levels": [{"transition": "(+1/0)", "above_valence_band_eV": {"HSE06": 0.71, "PBE0": 1.09, "r2SCAN": 0.19, "r2SCAN_in_the_large_cell": 0.26}, "below_conduction_band_in_HSE06_eV": 5.06}, {"transition": "(0/-1)", "above_valence_band_eV": {"HSE06": 3.51, "PBE0": 3.89, "r2SCAN": 2.83, "r2SCAN_in_the_large_cell": 2.84}, "below_conduction_band_in_HSE06_eV": 2.27}, {"transition": "(-1/-2)", "above_valence_band_eV": {"HSE06": 3.9, "PBE0": 4.29, "r2SCAN": 3.29, "r2SCAN_in_the_large_cell": 3.28}, "below_conduction_band_in_HSE06_eV": 1.87}, {"transition": "(-2/-3)", "above_valence_band_eV": {"HSE06": 4.69, "PBE0": 5.08, "r2SCAN": 4.01, "r2SCAN_in_the_large_cell": 4.05}, "below_conduction_band_in_HSE06_eV": 1.09}, {"transition": "(-3/-4)", "above_valence_band_eV": {"HSE06": 5.37, "PBE0": 5.76, "r2SCAN": 4.82, "r2SCAN_in_the_large_cell": 4.85}, "below_conduction_band_in_HSE06_eV": 0.4}], "parts_alone": {"C_Si": {"stable_charges_in_HSE06": [1, 0, -2, -4], "charge_transition_levels": [{"transition": "(+1/0)", "above_valence_band_eV": {"HSE06": 0.44, "PBE0": 0.82, "r2SCAN": -0.01, "r2SCAN_in_the_large_cell": -0.01}, "below_conduction_band_in_HSE06_eV": 5.33}, {"transition": "(0/-2)", "above_valence_band_eV": {"HSE06": 4.26, "PBE0": 4.64, "r2SCAN": 3.59, "r2SCAN_in_the_large_cell": 3.6}, "below_conduction_band_in_HSE06_eV": 1.52}, {"transition": "(-2/-4)", "above_valence_band_eV": {"HSE06": 5.4, "PBE0": 5.79, "r2SCAN": 4.72, "r2SCAN_in_the_large_cell": 4.73}, "below_conduction_band_in_HSE06_eV": 0.38}], "levels_of_metastable_charges_between": [{"transition": "(0/-1)", "above_valence_band_eV": {"HSE06": 4.32, "PBE0": 4.7, "r2SCAN": 3.55, "r2SCAN_in_the_large_cell": 3.55}, "below_conduction_band_in_HSE06_eV": 1.46}, {"transition": "(-1/-2)", "above_valence_band_eV": {"HSE06": 4.2, "PBE0": 4.59, "r2SCAN": 3.63, "r2SCAN_in_the_large_cell": 3.65}, "below_conduction_band_in_HSE06_eV": 1.58}, {"transition": "(-2/-3)", "above_valence_band_eV": {"HSE06": 5.41, "PBE0": 5.8, "r2SCAN": 4.66, "r2SCAN_in_the_large_cell": 4.7}, "below_conduction_band_in_HSE06_eV": 0.36}, {"transition": "(-3/-4)", "above_valence_band_eV": {"HSE06": 5.39, "PBE0": 5.77, "r2SCAN": 4.77, "r2SCAN_in_the_large_cell": 4.75}, "below_conduction_band_in_HSE06_eV": 0.39}]}, "Hf_Si": {"stable_charges_in_HSE06": [0, -1, -2], "charge_transition_levels": [{"transition": "(0/-1)", "above_valence_band_eV": {"HSE06": 4.73, "PBE0": 5.12, "r2SCAN": 4.09, "r2SCAN_in_the_large_cell": 4.1}, "below_conduction_band_in_HSE06_eV": 1.04}, {"transition": "(-1/-2)", "above_valence_band_eV": {"HSE06": 5.06, "PBE0": 5.44, "r2SCAN": 4.46, "r2SCAN_in_the_large_cell": 4.47}, "below_conduction_band_in_HSE06_eV": 0.72}]}}, "states": [{"method": "HSE06", "charge": 1, "stable_for_fermi_levels_eV": [0.0, 0.71], "net_spin_μB": 1, "structure": "One C lies 0.82 Å from a 4-fold site of Si, with 3 N at 1.34 to 1.39 Å. One Hf lies on a 4-fold site of Si, with 5 N at 1.99 to 2.79 Å. Those two atoms are 3.02 Å apart. Its largest moments, in μB, are 0.75 on N and 0.12 on N.", "energy_eV": {"HSE06": -14695.016}, "of_which_Kumagai_Oba_correction_eV": 0.336, "nearest_atoms": ["C -0.41 0.13 1.45", "Hf 0.41 -0.13 -1.45", "N -0.12 0.79 0.32", "N -0.03 0.67 2.66", "N -1.12 -1.05 1.36", "N -1.18 -1.32 -1.61", "N 1.88 -1.48 -1.49", "N 0.29 0.78 -3.23", "N 1.78 -1.38 1.18"], "next_state_found": {"method": "HSE06", "higher_by_eV": {"HSE06": 0.53}, "net_spin_μB": 1, "structure": "One C lies 0.67 Å from a 4-fold site of Si, with 3 N at 1.34 to 1.39 Å. One Hf lies 0.33 Å from a 4-fold site of Si, with 5 N at 1.99 to 2.56 Å. Those two atoms are 3.02 Å apart. Its largest moments, in μB, are 0.73 on N."}}, {"method": "HSE06", "charge": 0, "stable_for_fermi_levels_eV": [0.71, 3.51], "net_spin_μB": 0, "structure": "One C lies 0.66 Å from a 4-fold site of Si, with 3 N at 1.34 to 1.39 Å. One Hf lies 0.48 Å from a 4-fold site of Si, with 5 N at 2.00 to 2.37 Å. Those two atoms are 2.94 Å apart.", "energy_eV": {"HSE06": -14694.304}, "of_which_Kumagai_Oba_correction_eV": 0, "nearest_atoms": ["C -0.17 1.46 0.00", "Hf 0.17 -1.46 0.00", "N 0.76 0.49 0.00", "N -0.57 1.98 1.23", "N -0.57 1.98 -1.23", "N -0.42 -2.35 -1.69", "N -0.41 -2.35 1.69", "N 2.10 -2.40 0.00", "N -1.91 -0.35 0.00"], "next_state_found": {"method": "HSE06", "higher_by_eV": {"HSE06": 0.25}, "net_spin_μB": 0, "structure": "One Hf lies 0.38 Å from a 4-fold site of Si, with 6 N at 1.96 to 2.81 Å. One C lies 0.66 Å from a 4-fold site of Si, with 3 N at 1.34 to 1.42 Å. Those two atoms are 3.01 Å apart."}}, {"method": "HSE06", "charge": -1, "stable_for_fermi_levels_eV": [3.51, 3.9], "net_spin_μB": 1, "structure": "One C lies 0.81 Å from a 4-fold site of Si, with 3 N at 1.38 to 1.46 Å. One Hf lies 0.56 Å from a 4-fold site of Si, with 5 N at 2.01 to 2.30 Å. Those two atoms are 2.97 Å apart. Its largest moments, in μB, are 0.61 on C.", "energy_eV": {"HSE06": -14690.798}, "of_which_Kumagai_Oba_correction_eV": 0.069, "nearest_atoms": ["C -0.11 1.48 0.00", "Hf 0.11 -1.48 0.00", "N 0.79 0.44 0.00", "N -0.67 1.87 1.29", "N -0.67 1.87 -1.29", "N -0.45 -2.44 -1.68", "N -0.44 -2.43 1.68", "N 2.06 -2.49 0.00", "N -1.96 -0.48 0.00"], "next_state_found": {"method": "HSE06", "higher_by_eV": {"HSE06": 0.24}, "net_spin_μB": 1, "structure": "One Hf lies 0.41 Å from a 4-fold site of Si, with 6 N at 1.98 to 2.84 Å. One C lies 0.71 Å from a 4-fold site of Si, with 3 N at 1.39 to 1.43 Å. Those two atoms are 3.04 Å apart. Its largest moments, in μB, are 0.59 on C."}}, {"method": "HSE06", "charge": -2, "stable_for_fermi_levels_eV": [3.9, 4.69], "net_spin_μB": 0, "structure": "One C lies between the sites, with 2 N at 1.30 to 1.37 Å and 1 Si at 2.02 Å. One Hf lies 0.72 Å from a 4-fold site of Si, with 5 N at 2.02 to 2.29 Å. A 4-fold site of Si is empty, 1.76 Å from the C and 2.30 Å from the Hf. Those two atoms are 3.19 Å apart.", "energy_eV": {"HSE06": -14686.897}, "of_which_Kumagai_Oba_correction_eV": 0.507, "nearest_atoms": ["C 0.59 1.29 0.59", "Hf 0.08 -1.73 -0.29", "N 0.94 0.18 0.01", "N -0.58 1.46 1.28", "N -1.95 -0.88 -0.29", "N -0.69 1.48 -1.87", "N -0.44 -2.82 1.33", "Si 1.99 2.68 1.04", "N -0.44 -2.82 -1.93", "N 2.06 -2.89 -0.30", "N 2.76 2.00 -0.42"], "next_state_found": {"method": "HSE06", "higher_by_eV": {"HSE06": 0.53}, "net_spin_μB": 0, "structure": "One Hf lies 0.44 Å from a 4-fold site of Si, with 6 N at 1.97 to 2.87 Å. One C lies between the sites, with 3 N at 1.43 to 1.51 Å and 1 Si at 1.88 Å. A 4-fold site of Si is empty, 2.64 Å from the Hf and 1.05 Å from the C. Those two atoms are 3.17 Å apart."}}, {"method": "HSE06", "charge": -3, "stable_for_fermi_levels_eV": [4.69, 5.37], "net_spin_μB": 1, "structure": "One C lies between the sites, with 2 N at 1.38 to 1.42 Å and 1 Si at 1.93 Å. One Hf lies 0.75 Å from a 4-fold site of Si, with 5 N at 2.03 to 2.33 Å. A 4-fold site of Si is empty, 1.79 Å from the C and 2.26 Å from the Hf. Those two atoms are 3.17 Å apart. Its largest moments, in μB, are 0.51 on C and 0.12 on N.", "energy_eV": {"HSE06": -14682.21}, "of_which_Kumagai_Oba_correction_eV": 1.383, "nearest_atoms": ["C 0.61 1.28 0.59", "Hf 0.07 -1.71 -0.29", "N 0.89 0.14 -0.12", "N -0.61 1.44 1.31", "N -1.98 -0.89 -0.29", "N -0.76 1.46 -1.91", "Si 1.95 2.59 1.06", "N -0.46 -2.82 1.34", "N -0.44 -2.83 -1.94", "N 2.05 -2.93 -0.30", "Si 2.58 0.27 -0.31", "N 2.77 1.96 -0.42"]}, {"method": "HSE06", "charge": -4, "stable_for_fermi_levels_eV": [5.37, 5.78], "net_spin_μB": 0, "structure": "One C lies between the sites, with 2 N at 1.47 Å and 2 Si at 1.91 to 2.03 Å. One Hf lies 0.77 Å from a 4-fold site of Si, with 5 N at 1.99 to 2.34 Å. A 4-fold site of Si is empty, 2.10 Å from the C and 2.25 Å from the Hf. Those two atoms are 3.12 Å apart.", "energy_eV": {"HSE06": -14676.839}, "of_which_Kumagai_Oba_correction_eV": 2.639, "nearest_atoms": ["C 0.80 1.13 0.81", "Hf -0.03 -1.62 -0.39", "N 0.83 0.17 -0.30", "N -0.54 1.48 1.28", "N -2.09 -0.81 -0.40", "Si 1.94 2.66 0.96", "N -0.83 1.53 -2.03", "Si 1.99 0.29 2.23", "N -0.56 -2.77 1.23", "N -0.54 -2.74 -2.06", "Si 2.49 0.34 -0.48", "N 1.95 -2.88 -0.42", "N 2.70 2.03 -0.56"], "next_state_found": {"method": "HSE06", "higher_by_eV": {"HSE06": 0.27}, "net_spin_μB": 0, "structure": "One C lies between the sites, with 2 N at 1.43 to 1.46 Å and 1 Si at 1.85 Å. One Hf lies 0.76 Å from a 4-fold site of Si, with 5 N at 1.99 to 2.34 Å. A 4-fold site of Si is empty, 1.80 Å from the C and 2.25 Å from the Hf. Those two atoms are 3.16 Å apart."}}, {"method": "HSE06", "charge": -5, "stable_for_fermi_levels_eV": null, "net_spin_μB": 1, "structure": "One C lies between the sites, with 2 N at 1.46 to 1.47 Å and 2 Si at 1.90 to 2.02 Å. One Hf lies 0.80 Å from a 4-fold site of Si, with 5 N at 2.02 to 2.38 Å. A 4-fold site of Si is empty, 2.12 Å from the C and 2.20 Å from the Hf. Those two atoms are 3.08 Å apart. Its largest moments, in μB, are 0.59 on Hf.", "energy_eV": {"HSE06": -14670.255}, "of_which_Kumagai_Oba_correction_eV": 4.311}, {"method": "HSE06", "charge": -6, "stable_for_fermi_levels_eV": null, "net_spin_μB": 0, "structure": "One N lies between the sites, with 1 C at 1.65 Å and 2 Si at 1.75 to 1.78 Å. One C lies 0.41 Å from a 3-fold site of N, with 1 N at 1.65 Å and 3 Si at 1.77 to 1.89 Å. One Hf lies 0.46 Å from a 4-fold site of Si, with 5 N at 1.88 to 2.89 Å. A 4-fold site of Si is empty, 5.29 Å from the N, 3.89 Å from the C and 2.56 Å from the Hf.", "energy_eV": {"HSE06": -14663.696}, "of_which_Kumagai_Oba_correction_eV": 6.258}], "search": {"charges_tried": [-6, -5, -4, -3, -2, -1, 0, 1, 2], "r2SCAN_relaxations_in_the_small_cell": 568, "r2SCAN_relaxations_in_the_main_cell": 57, "HSE06_relaxations": 29}, "host_crystal": {"lattice": "relaxed in r²SCAN", "primitive_cell_Å": ["0.0000 0.0000 -2.9056", "3.8027 -6.5865 0.0000", "-7.6055 0.0000 0.0000"], "atoms_Å": ["Si -4.0126 -3.9121 -2.1792", "Si 0.2099 -2.6744 -0.7264", "Si 1.3817 -5.4311 -0.7264", "Si -5.1844 -1.1554 -2.1792", "Si -2.2112 -1.5190 -2.1792", "Si -1.5916 -5.0676 -0.7264", "N -3.8027 -2.1955 -2.1792", "N 0.0000 -4.3910 -0.7264", "N -2.4278 -4.6168 -2.1792", "N -1.3750 -1.9697 -0.7264", "N -4.8211 -4.4109 -0.7264", "N 1.0184 -2.1756 -2.1792", "N 1.4094 -6.3806 -2.1792", "N -5.2121 -0.2059 -0.7264"], "static_permittivity_in_r2SCAN_xx_yy_zz": [7.7, 7.7, 7.7], "supercells": {"small": {"atoms": 84, "nearest_image_Å": 9.6}, "main": {"atoms": 168, "nearest_image_Å": 13.2, "matrix": [[0, 2, 1], [0, 1, -1], [-4, -1, 0]], "k_point": [0.105, -0.188, -0.292]}, "large": {"atoms": 336, "nearest_image_Å": 16.3}}}, "notes_on_the_results": {"notes_with_values_in_HSE06_unless_they_name_another_method": ["C_Si–Hf_Si(-4) has more electrons than such parts usually hold, near the conduction band, so some may be the host's own.", "C_Si–Hf_Si(-4) has a charge correction of 2.6 eV, so its energy is less sure.", "C_Si–Hf_Si(+2) has a state in which atoms of the host have joined or left their sites, which isn't counted, whether the host or a guest holds the further holes. It would lie under the less positive charges for a Fermi level below 0.62 eV.", "C_Si(-4) is metastable: in r²SCAN the same atoms are 0.20 eV lower as another defect, which isn't counted and wasn't itself searched. There: One N lies between the sites, with 1 C at 1.28 Å, 2 Si at 1.79 to 2.11 Å and 1 N at 2.21 Å. One C lies 0.39 Å from a 3-fold site of N, with 1 N at 1.28 Å and 2 Si at 1.79 to 1.83 Å. A 4-fold site of Si is empty, 2.39 Å from the N and 1.98 Å from the C. Those two atoms are 1.28 Å apart.", "C_Si(-4) has more electrons than such parts usually hold, near the conduction band, so some may be the host's own.", "C_Si(-4) has a charge correction of 3.4 eV, so its energy is less sure.", "C_Si(+2) has a state in which atoms of the host have joined or left their sites, which isn't counted, whether the host or a guest holds the further holes. It would lie under the less positive charges for a Fermi level below 0.19 eV.", "Hf_Si(-2) has more electrons than such parts usually hold, near the conduction band, so some may be the host's own.", "Hf_Si(-5) has a state in which atoms of the host have left their sites to take the further electrons, which isn't counted. It would lie under the more positive charges for a Fermi level above 5.63 eV.", "Hf_Si(-4) has a state in which atoms of the host have left their sites to take the further electrons, which isn't counted. It would lie under the more positive charges for a Fermi level above 5.66 eV."]}, "run_times": ["search of many r²SCAN relaxations, four at a time, in the small cell, 11 runs (84 atoms): 663 to 2,188 s each on 16 vCPUs (AMD EPYC).", "r²SCAN relaxation, in the main cell, 59 runs: 39 to 271 s each on 8 vCPUs (AMD EPYC, Intel Xeon).", "HSE06 band edges, in the primitive cell (14 atoms): 13 s on 32 vCPUs (AMD EPYC).", "r²SCAN band edges, in the primitive cell, 2 runs (14 atoms): 4 to 16 s each on 32 vCPUs (AMD EPYC).", "HSE06 relaxation, in the main cell, 30 runs: 5 to 20 s each on one H100.", "r²SCAN relaxation, in the large cell: 35 s on 32 vCPUs (AMD EPYC).", "r²SCAN relaxation, in the large cell, 6 runs: 5 to 8 s each on one H100.", "PBE0 relaxation, in the main cell, 7 runs: 5 to 8 s each on one H100.", "PBE0 band edges, in the primitive cell (14 atoms): 11 s on 32 vCPUs (AMD EPYC)."]}